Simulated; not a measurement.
{"formula": "Mg30CrTiO32", "space_group": "P4/mmm", "property": "Bader charges", "method": {"name": "r²SCAN+U (U = 1 eV on Cr and 1.4 eV on Ti), with Bader's analysis of the density", "program": "our DFT code", "known_error": "In our tests on over 100 crystals, our DFT code's and VASP's mean charges of an element differed by 0.01 e in the median, and by about 0.3 e at most, in perchlorates, where our DFT code's match a calculation with all the electrons."}, "notes": ["Sites are numbered by element in the order of the structure's list, and are given only where an element's atoms differ by 0.05 e or more.", "A Bader charge is not an oxidation state: in a salt it's usually smaller, and in an alloy it also counts how the atoms share the space.", "Our own script averages the atoms' charges, and gives any maximum of the density on a bond between two like atoms of a non-metal or metalloid to those atoms.", "The remaining notes are on the crystal's structure and ground state.", "In our tests on oxides, the gap in r²SCAN with a U missed measured ones by 0.5 eV on average, and was about as often too wide as too narrow.", "r²SCAN+U can choose the wrong magnetic order, or give one to a crystal that really has none."], "caution": "The crystal's structure or ground state is in some doubt; see the notes after the results.", "structure": {"cell": {"a": 8.418, "c": 8.496}, "sites": [["Mg", "1a", 0, 0, 0], ["Mg", "1c", 0.5, 0.5, 0], ["Mg", "2e", 0, 0.5, 0.5], ["Mg", "2f", 0, 0.5, 0], ["Mg", "4j", 0.25, 0.25, 0], ["Mg", "4k", 0.2493, 0.2493, 0.5], ["Mg", "8s", 0.249, 0, 0.2477], ["Mg", "8t", 0.2486, 0.5, 0.2486], ["Cr", "1b", 0, 0, 0.5], ["Ti", "1d", 0.5, 0.5, 0.5], ["O", "2g", 0, 0, 0.2343], ["O", "2h", 0.5, 0.5, 0.2434], ["O", "4i", 0, 0.5, 0.2499], ["O", "4l", 0.2527, 0, 0], ["O", "4m", 0.2491, 0, 0.5], ["O", "4n", 0.2496, 0.5, 0], ["O", "4o", 0.2427, 0.5, 0.5], ["O", "8r", 0.25, 0.25, 0.2506]], "relaxed_in": "r²SCAN+U (U = 1 eV on Cr and 1.4 eV on Ti)", "starting_structure": "a calculated one from the Materials Project"}, "values": {"mean_charges_e": {"Mg": 1.74, "Cr": 1.41, "Ti": 1.51, "O": -1.73}, "charges_of_unlike_sites_e": {"O1": -1.71, "O2": -1.71, "O3": -1.74, "O4": -1.74, "O5": -1.68, "O6": -1.74, "O7": -1.7, "O8": -1.74}, "mean_basin_volumes_Å3": {"Mg": 4.5, "Cr": 9.2, "Ti": 9.6, "O": 14.0}}, "ground_state": {"method": "r²SCAN+U", "program": "our DFT code", "energy_above_hull_meV_per_atom": 44, "magnetic_order": "ferrimagnetic", "kind_of_order_is_decided_in_this_method": false}, "notes_on_the_results": {"notes": ["The remaining notes are on the crystal's structure and ground state.", "The lowest calculated mixture of competing phases rests on the fitted energy of Cr, with which that metal's compounds are usually off by 0.1 eV for each of its atoms, and seldom by over 0.3. Alloys and other metal-rich compounds of Cr are left out in r²SCAN+U, and one of them might lower the mixture.", "The magnetic order is undecided, since the lowest states are too close to rank with confidence."]}, "run_times": {"this_property": ["Our DFT code, r²SCAN+U single point with Bader charges (64 atoms, 96 k-points, spin-polarised): 73 s on 16 vCPUs (AMD EPYC)."]}}